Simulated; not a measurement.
{"formula": "Pd4Au2Al", "space_group": "P1", "property": "relaxed structure and formation energy", "method": {"name": "r²SCAN", "program": "dft", "known_error": "On alloys and other crystals with few anions or none in our tests, it missed measured formation enthalpies by 0.05 eV per atom and volumes by 1.5% on average. Its competing phases and elements may have used any of our builds. Put on one zero, their energies agreed within 0.13 meV per atom in nine of ten, but about one magnetic run in fifty ended in another state."}, "notes": ["The values with spin–orbit coupling rest on a further run, with no atom moved. All the others leave it out.", "The hull is built from a list of measured and predicted phases of these elements, in the same method. Most of those were relaxed by a learned potential and then loosely by DFT, which in a few left the potential's cell as it was.", "In our tests the cohesive energies of 22 transition metals missed by 0.4 eV per atom on average, and a compound carries its elements' errors in proportion.", "The states at the Fermi level are averaged over about 0.1 eV.", "A label such as Pd1 counts that element's sites, in the structure's order.", "The formation energy is relative to fcc Pd (ferromagnetic in r²SCAN, unlike the real metal; the moments lower that metal by about 10 meV per Pd atom), fcc Au and fcc Al.", "Our list of phases has no other structure of this formula, so none was compared."], "structure": {"cell": {"a": 5.527, "b": 6.493, "c": 7.035, "alpha": 113.71, "beta": 99.71, "gamma": 102.03}, "sites": [["Pd", "1a", 0, 0, 0], ["Pd", "1a", 0.0043, 0.7447, 0.5774], ["Pd", "1a", 0.2511, 0.6286, 0.8798], ["Pd", "1a", 0.3682, 0.436, 0.1536], ["Pd", "1a", 0.4, 0.1991, 0.7385], ["Pd", "1a", 0.5232, 0.759, 0.6221], ["Pd", "1a", 0.6315, 0.3062, 0.4261], ["Pd", "1a", 0.8603, 0.4318, 0.1251], ["Au", "1a", 0.1356, 0.3225, 0.4363], ["Au", "1a", 0.2504, 0.8733, 0.3052], ["Au", "1a", 0.7315, 0.8577, 0.2552], ["Au", "1a", 0.8916, 0.177, 0.7131], ["Al", "1a", 0.5007, 0.0472, 0.0065], ["Al", "1a", 0.7439, 0.5786, 0.8379]], "relaxed_in": "r²SCAN", "before_relaxation": {"source": "a calculated one from the Alexandria database", "space_group": "P1", "cell": {"a": 5.594, "b": 6.586, "c": 7.148, "alpha": 114.19, "beta": 101.43, "gamma": 101.52}, "sites": [["Pd", "1a", 0, 0, 0], ["Pd", "1a", 0.0104, 0.7494, 0.5777], ["Pd", "1a", 0.2606, 0.6324, 0.8789], ["Pd", "1a", 0.3664, 0.4368, 0.1518], ["Pd", "1a", 0.4079, 0.2049, 0.7376], ["Pd", "1a", 0.5308, 0.7625, 0.6241], ["Pd", "1a", 0.6345, 0.3073, 0.4249], ["Pd", "1a", 0.8586, 0.4312, 0.1259], ["Au", "1a", 0.1393, 0.3246, 0.4358], ["Au", "1a", 0.2525, 0.8721, 0.3041], ["Au", "1a", 0.733, 0.8592, 0.2527], ["Au", "1a", 0.9002, 0.1813, 0.7155], ["Al", "1a", 0.4964, 0.0501, 0.0024], ["Al", "1a", 0.7542, 0.5788, 0.8382]]}}, "values": {"formation_energy_eV_per_atom": -0.383, "energy_above_hull_meV_per_atom": 37, "cohesive_energy_eV_per_atom": 4.22, "band_gap_eV": 0.0, "states_at_fermi_level_per_eV_per_atom": 0.34, "unenhanced_sommerfeld_coefficient_mJ_per_K2_per_mol_of_atoms": 0.79, "density_g_per_cm3": 12.96, "volume_Å3_per_atom": 15.49, "magnetic_order": "none", "formation_energy_with_spin_orbit_eV_per_atom": -0.387, "band_gap_with_spin_orbit_eV": 0.0, "states_at_fermi_level_with_spin_orbit_per_eV_per_atom": 0.35, "dimensions_of_bonding": 3, "is_polar": true, "nearest_neighbours_Å": {"Pd–Al": 2.47, "Pd–Pd": 2.71, "Pd–Au": 2.74, "Au–Au": 2.76}, "neighbours": {"Pd1 and Pd3": "3 Al at 2.47 to 2.86 Å, 4 Au at 2.74 to 3.01 Å and 5 Pd at 2.75 to 3.01 Å", "Pd2": "7 Pd at 2.75 to 2.93 Å, 4 Au (2 at 2.81, 1 at 2.82 and 1 at 2.93 Å) and 1 Al at 2.90 Å", "Pd4": "1 Al at 2.63 Å, 7 Pd at 2.71 to 2.96 Å and 4 Au (3 at 2.77 to 2.86 and 1 at 3.25 Å)", "Pd5 and Pd8": "2 Al at 2.49 to 2.60 Å, 4 Au at 2.75 to 2.86 Å and 6 Pd at 2.76 to 2.99 Å", "Pd6": "2 Al at 2.56 and 2.64 Å, 7 Pd at 2.75 to 3.01 Å and 4 Au at 2.79 to 3.23 Å", "Pd7": "2 Al at 2.59 and 2.62 Å, 5 Pd at 2.71 to 2.96 Å and 5 Au at 2.75 to 2.88 Å [cuboctahedron]", "Au1": "9 Pd at 2.75 to 2.86 Å and 3 Au (1 at 2.89, 1 at 2.93 and 1 at 2.98 Å) [cuboctahedron]", "Au2": "3 Au (1 at 2.76, 1 at 2.81 and 1 at 2.93 Å), 8 Pd at 2.77 to 2.91 Å and 1 Al at 3.14 Å", "Au3": "4 Au at 2.76 to 2.98 Å, 7 Pd at 2.77 to 3.23 Å and 2 Al at 2.78 and 2.80 Å", "Au4": "9 Pd (8 at 2.74 to 2.82 and 1 at 3.25 Å), 1 Al at 2.74 Å and 2 Au at 2.89 Å", "Al1": "8 Pd at 2.48 to 2.84 Å and 2 Au at 2.80 and 3.14 Å", "Al2": "8 Pd at 2.47 to 2.90 Å and 2 Au at 2.74 and 2.78 Å"}, "shortest_distances_of_other_pairs_Å": {"Al–Al": 3.44}, "lowest_mixture_of_other_formulas": [{"formula": "Pd6Au5Al", "space_group": "Immm", "share_of_atoms": 0.643, "formation_energy_eV_per_atom": -0.29, "structure_is_from": "Alexandria"}, {"formula": "Pd13Al5", "space_group": "C2/m", "share_of_atoms": 0.321, "formation_energy_eV_per_atom": -0.714, "structure_is_by_analogy": true}, {"formula": "PdAu", "space_group": "I4_1/amd", "share_of_atoms": 0.036, "formation_energy_eV_per_atom": -0.111, "structure_is_from": "our own calculations"}], "energy_above_that_mixture_meV_per_atom": 37}, "notes_on_the_results": {"notes": ["DFT reaches this structure both by itself and after a learned potential has taken the relaxation's first steps. No distortion of lower symmetry was looked for, except any that an order of spins or orbitals brings, so the crystal may be unstable against one.", "No lower state came from starting with parallel or opposed spins."]}, "run_times": {"relaxation_and_ground_state": ["The learned potential PET-MAD, first guess at the structure, which DFT may not use (14 atoms): 12 s on 4 vCPUs (AMD EPYC).", "r²SCAN single point, 2 runs (14 atoms, 45 k-points, spin-polarised): 58 to 60 s each on 4 vCPUs (Intel Xeon).", "r²SCAN single point, 14 runs: from 12 s (14 atoms, 200 k-points, light settings) to 2.4 min (28 atoms, 105 k-points, spin-polarised, light settings) on 16 vCPUs, summing to 12 min.", "r²SCAN relaxation, 3 runs (14 atoms): from 23 s (80 k-points, 4 steps) to 69 s (200 k-points, 6 steps) on 16 vCPUs (Intel Xeon), summing to 2.6 min.", "r²SCAN single point with band energies (14 atoms, 210 k-points, bands at 554 k-points): 2.6 min on 16 vCPUs (Intel Xeon).", "r²SCAN single point with density of states (14 atoms, 96 k-points, 768-point k-mesh for the density of states): 26 s on 16 vCPUs (AMD EPYC).", "r²SCAN+SOC single point with density of states (14 atoms, 96 k-points, 768-point k-mesh for the density of states): 4.8 min on 16 vCPUs (Intel Xeon).", "Together these used 6.1 vCPU-hours."]}}